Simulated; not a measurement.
{"formula": "C16H14N2O5", "space_group": "P-1", "property": "effective masses", "method": {"name": "r²SCAN+rVV10 without spin–orbit coupling or phonons, as the bare bands' conductivity masses, averaged over each edge's carriers at 300 K", "program": "The DFT code and BoltzTraP2 26.3.1", "known_error": "We have no test on crystals of molecules or on bands as narrow as its electrons', whose masses depend strongly on the functional, and whose real carriers often hop as small polarons."}, "notes": ["A carrier's mass is the harmonic mean over directions.", "The distance to the next band is the least at one k-point, among the states within 0.1 eV of the edge.", "A density-of-states mass gives the effective density of states at 300 K, and can lie under the conductivity mass where a band isn't parabolic.", "Values are capped at 50 mₑ. A heavier mass is only rough, and the interpolation's noise can make it far too light.", "Coordinates of k are in the reciprocal axes of the conventional cell."], "caution": "The crystal's structure or ground state is in some doubt; see the notes after the results.", "values": {"electron_mass_mₑ": 6.7, "electron_masses_by_direction_mₑ": {"at 10° from [101]": 4.1, "at 20° from [11−1]": 7.0, "at 16° from [1−10]": 16}, "electron_density_of_states_mass_mₑ": 6.0, "effective_density_of_conduction_states_at_300_K_per_cm3": 3.7e+20, "conduction_bottom_at": "zone-boundary point k = (0.5, 0, 0.5)", "distance_to_the_next_conduction_band_eV": 0.1, "hole_mass_mₑ": 2.0, "hole_masses_by_direction_mₑ": {"at 6° from c": 0.79, "at 22° from the normal to the bc plane": 5.0, "normal to the ac plane": "over 50"}, "hole_density_of_states_mass_mₑ": 4.3, "effective_density_of_valence_states_at_300_K_per_cm3": 2.3e+20, "valence_top_at": "zone-boundary point k = (0.5, 0.5, 0)", "distance_to_the_next_valence_band_eV": 0.24}, "structure": {"cell": {"a": 6.76, "b": 7.514, "c": 15.144, "alpha": 83.15, "beta": 73.43, "gamma": 67.78}, "sites": [["C", "2i", 0.0562, 0.4313, 0.3634], ["C", "2i", 0.1409, 0.2243, 0.3376], ["C", "2i", 0.1546, 0.1693, 0.2516], ["C", "2i", 0.2233, 0.1219, 0.8992], ["C", "2i", 0.2408, 0.0744, 0.8113], ["C", "2i", 0.2123, 0.079, 0.4018], ["C", "2i", 0.2278, 0.038, 0.0637], ["C", "2i", 0.2355, 0.9745, 0.2273], ["C", "2i", 0.2594, 0.9845, 0.9717], ["C", "2i", 0.2598, 0.916, 0.1367], ["C", "2i", 0.3051, 0.8831, 0.7912], ["C", "2i", 0.2965, 0.8825, 0.3803], ["C", "2i", 0.3038, 0.834, 0.2937], ["C", "2i", 0.3171, 0.7916, 0.9469], ["C", "2i", 0.343, 0.7404, 0.8591], ["C", "2i", 0.379, 0.735, 0.4498], ["H", "2i", 0.177, 0.4635, 0.3872], ["H", "2i", 0.0995, 0.2811, 0.2025], ["H", "2i", 0.0943, 0.5323, 0.5799], ["H", "2i", 0.02, 0.5244, 0.3045], ["H", "2i", 0.2104, 0.1841, 0.7587], ["H", "2i", 0.1786, 0.1897, 0.0749], ["H", "2i", 0.2451, 0.0321, 0.5264], ["H", "2i", 0.2506, 0.7472, 0.5144], ["H", "2i", 0.3147, 0.7618, 0.1277], ["H", "2i", 0.3684, 0.6827, 0.2764], ["H", "2i", 0.3402, 0.6798, 0.9992], ["H", "2i", 0.3873, 0.5921, 0.8425], ["H", "2i", 0.4358, 0.5903, 0.4238], ["H", "2i", 0.5172, 0.7526, 0.4672], ["O", "2i", -0.0517, 0.56, 0.1349], ["O", "2i", 0.2516, 0.3746, 0.9622], ["O", "2i", 0.1985, 0.1387, 0.4842], ["O", "2i", 0.2839, 0.9671, 0.643], ["O", "2i", 0.3901, 0.6633, 0.6804], ["N", "2i", 0.1703, 0.3256, 0.9107], ["N", "2i", 0.3288, 0.8338, 0.6991]], "relaxed_in": "r²SCAN+rVV10", "starting_structure": "a measured one from the Crystallography Open Database"}, "ground_state": {"method": "r²SCAN+rVV10", "program": "dft", "energy_above_hull_meV_per_atom": 377, "magnetic_order": "none"}, "notes_on_the_results": {"notes": ["Holes, whose edge lies at the zone-boundary point k = (0.5, 0.5, 0): 0.79 mₑ at 6° from c, 4.98 at 22° from the normal to the bc plane and 100 normal to the ac plane, with a harmonic mean of 2.03. Their density-of-states mass, with all bands and valleys, is 4.32 mₑ. At the edge's own wavevector, the next band lies 0.50 eV lower. Among the states within 0.1 eV of the edge, that vertical distance falls to about 0.24 eV.", "The remaining notes are on the crystal's structure and ground state.", "The crystal's relaxation moved far from the starting structure.", "Its volume ends 7% smaller than in the measured structure from which it began. The calculation leaves out thermal and zero-point expansion.", "In our tests on crystals of molecules, so narrow a gap in r²SCAN+rVV10 was typically 25 to 40% narrower than HSE06's, which may itself be too narrow."]}, "run_times": {"this_property": ["r²SCAN+rVV10 single point with band energies, 5 runs (74 atoms, 18 k-points): from 27 s (bands at 50 k-points) to 2.0 min (bands at 320 k-points) on 16 vCPUs (Intel Xeon), summing to 7.9 min.", "BoltzTraP2, band interpolation and Boltzmann transport (74 atoms, 6 bands, 566 irreducible k-points): 4 s on 4 vCPUs (Intel Xeon).", "Together these used 2.1 vCPU-hours."]}}